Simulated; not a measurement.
{"formula": "CdZn4Se4S", "space_group": "Imm2", "property": "point defect", "of": {"defect": "F on S's site"}, "method": {"name": "r²SCAN supercell at one k-point, searched from several starting structures in PBEsol, corrected for its size, and set against HSE06's band edges", "program": "VASP 6.6.1, with our DFT code for the band edges and the permittivity, and pydefect 0.10.1 for the correction", "known_error": "Twenty donors' levels were 0.15 eV from measured ones on average, but the seven deeper than 0.1 eV were 0.4 off and the worst 1.4; formation energies were 0.5 eV off for Schottky and Frenkel pairs, nearly all in halides, and a like calculation of neutral oxygen vacancies was 0.8 eV off."}, "notes": ["Only the nearest neighbours are listed, so longer bonds may be left out.", "The remaining notes are on the crystal's structure and ground state.", "The gap in r²SCAN is typically 20 to 30% too narrow, by our tests."], "structure": {"cell": {"a": 4.03, "b": 20.11, "c": 5.722}, "sites": [["Cd", "2a", 0, 0, 0], ["Zn", "4d", 0, 0.203, 0.0213], ["Zn", "4d", 0, 0.4007, 0.0198], ["Se", "4d", 0, 0.105, 0.2758], ["Se", "4d", 0, 0.3016, 0.2743], ["S", "2b", 0, 0.5, 0.2309]], "relaxed_in": "r²SCAN", "starting_structure": "a calculated one from the Materials Project"}, "values": {"host_band_gap_eV": 2.3, "stable_charges": [1, -1], "transition_levels": [{"charges": "+1/-1", "above_valence_band_eV": 1.75, "below_conduction_band_eV": 0.55}], "formation_energy_with_fermi_level_at_valence_band_top_eV": {"+1": -0.54, "0": 1.44, "-1": 2.97}, "formation_energy_with_fermi_level_in_mid_gap_eV": 0.61, "growth_for_these_energies": {"favours_the_defect": "most", "chemical_potentials_from_elements_at_0_K_eV": {"F": -3.8, "S": -1.79}, "in_equilibrium_with": ["the phases into which the crystal would decompose, in its place", "elemental Cd", "solid CdSe from the Materials Project", "solid ZnS from the Materials Project", "solid ZnSe from the Materials Project", "solid ZnF₂ from the Materials Project"]}, "capture_of_a_carrier": {"charge_before": -1, "captures": "hole", "zero_phonon_line_eV": 1.53, "relaxation_energy_eV": 0.61, "mean_phonon_energy_meV": 18, "huang_rhys_factor": 33.6, "classical_barrier_to_nonradiative_capture_eV": 0.35, "emission_peak_if_radiative_eV": 0.92, "emission_width_at_300_K_eV": 0.43}}, "ground_state": {"method": "r²SCAN", "program": "our DFT code", "energy_above_hull_meV_per_atom": 13, "magnetic_order": "none"}, "notes_on_the_results": {"notes": ["Charges from +1 to −1 were calculated, in a supercell of 50 atoms whose images lie 9.9 Å apart. There, at one mean-value k-point, away from Γ, VASP relaxed 13 defect structures with PBEsol, and then, with r²SCAN, the best at each charge that the defect held. A relaxation stops, often at its first step in the second functional, once it is predicted to gain under 4 meV more in the first or 8 meV in the second, and that gain is counted. One that runs out of steps may have up to 50 meV left. The size correction (after Kumagai and Oba) uses a static permittivity of 9.5.", "Aligned by the mean electrostatic potential, HSE06's valence-band top lies 0.34 eV below r²SCAN's, and its conduction-band bottom 0.20 eV above r²SCAN's, whose gap is 1.76 eV with the supercell's settings. Unless it is said below, a deep level stays put while those edges move, so its depth changes by that edge's shift.", "The level (+1/−1) takes more than one electron at once (negative U), and there the charge 0 lies 0.22 eV higher.", "At a charge of +1, it has 1 Zn at 2.09 Å and 2 Cd at 2.39 Å, where S had 2 Zn at 2.33 Å and 2 Cd at 2.54 Å (of which 1 Zn is now 3.55 Å away), and lies 0.6 Å off the site. At a charge of −1, it has 2 Zn at 2.00 Å, where S had 2 Zn at 2.33 Å and 2 Cd at 2.54 Å (of which 2 Cd are now 2.90 to 2.97 Å away), and lies 1.2 Å off the site.", "These energies put the crystal 13 meV per atom above its competing phases of other formulas, which is within the functional's error, so it is taken as level with them, which narrows the chemical potentials' range or fixes them.", "At a charge of −1 the defect can capture a hole from the valence-band top, which frees 1.53 eV. The atoms then move, by 5.2 amu^½ Å in mass-weighted distance, and give 0.61 eV to phonons, so the emission peaks at 0.92 eV. Of that relaxation, 0.09 eV is the correction for the cell's size, mostly for the ions' polarisation beyond it. The motion and its forces are only those within the cell. By the forces that set off that motion, the phonons' mean energy is 18 meV, and so the Huang–Rhys factor is 34. That makes the band 0.25 eV wide at half its height in the cold, and 0.43 eV at 300 K. The two states' parabolas cross 0.35 eV up, which is the classical barrier to capture without light. Any error in HSE06's gap passes into these energies. This capture is at the level (0/−1), 1.53 eV above the valence-band top and 0.77 eV below the conduction-band bottom. That isn't among the levels above, since the state at a charge of 0 misses being stable by 0.22 eV where it comes nearest. In that state, with one unpaired electron and 48% of the atoms' spin on two Cd and one F, it has 2 Zn at 2.10 Å and 2 Cd at 2.64 Å, where S had 2 Zn at 2.33 Å and 2 Cd at 2.54 Å, and lies 0.6 Å off the site. Stiff modes rule the phonons' mean energy, so the Huang–Rhys factor is a lower bound. In our tests in GaN, this method's emission peaks were 0.15 to 0.9 eV too low.", "F₂ is taken as no richer than at 1000 K and 1 bar, and all else is at 0 K. With the Fermi level less than 0.54 eV above the valence-band top its energy is below zero, so it would form until it had pushed the Fermi level back."]}, "run_times": {"this_property": ["Our DFT code, r²SCAN single point (10 atoms, 40 k-points): 6 s on 4 vCPUs (AMD EPYC 9R45).", "Our DFT code, HSE06 single point (10 atoms, 48 k-points): 54 s on 16 vCPUs (Intel Xeon).", "Our DFT code, r²SCAN single point with band energies (10 atoms, 100 k-points, bands at 4 k-points): 33 s on 4 vCPUs (Intel Xeon Platinum 8259CL).", "Our DFT code, r²SCAN DFPT Γ-point phonons, permittivity and Born charges with their ground state (10 atoms, 60 k-points, 405-point k-mesh for the density and further k-points of its own for the field's response): 6.5 min on 4 vCPUs (Intel Xeon 6975P-C).", "pydefect, finite-size charge corrections, 12 runs: 2 to 3 s each on 4 vCPUs (AMD EPYC), summing to 27 s.", "Its runs, timed or not, include those on the perfect crystal, and any on an element, but not those behind its hull of competing phases."]}}